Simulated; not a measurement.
{"formula": "KSrAsO4·8H2O", "space_group": "I4_1md", "property": "piezoelectric response", "method": {"name": "r²SCAN, from the Berry phases and stresses of strained cells, the Born charges and the vibrations at Γ, at 0 K", "program": "dft", "known_error": "In our tests of r²SCAN on three crystals like wurtzite, d₃₃ was 2 to 20% from the measured one, and a soft crystal's coefficients, or those whose electrons' and atoms' parts largely cancel, can be much further off."}, "notes": ["The H nuclei's zero-point motion is left out, and can change the response greatly where a hydrogen bond is short or a group of atoms turns easily.", "The coefficients are the independent ones of one domain, in Voigt's notation, with x along a and y in the plane of a and b. e is for a held strain, and d for a free crystal. Both change sign in the inverted crystal.", "The remaining notes are on the crystal's structure and ground state.", "The gap in r²SCAN is typically 20 to 30% too narrow, by our tests."], "caution": "Some of these results are doubtful; see the notes after them.", "structure": {"cell": {"a": 7.108, "c": 23.53}, "sites": [["K", "4a", 0, 0, -0.0002], ["Sr", "4a", 0, 0, 0.1596], ["H", "16c", 0.1095, 0.3543, 0.074], ["H", "16c", 0.1099, 0.1412, 0.3465], ["H", "16c", 0.1696, 0.2289, 0.6759], ["H", "16c", 0.1743, 0.2929, 0.7385], ["As", "4a", 0, 0, 0.5828], ["O", "8b", 0, 0.1981, 0.623], ["O", "8b", 0, 0.219, 0.3375], ["O", "8b", 0, 0.2831, 0.0872], ["O", "8b", 0, 0.3013, 0.7929], ["O", "16c", 0.2313, 0.2576, 0.4559]], "relaxed_in": "r²SCAN", "starting_structure": "a calculated one from the Materials Project"}, "values": {"largest_longitudinal_e_C_per_m2": 0.05, "largest_longitudinal_d_pC_per_N": 0.8, "largest_shear_d_pC_per_N": 0.4, "size_of_hydrostatic_d_pC_per_N": 1.3, "largest_longitudinal_g_mV_m_per_N": 17.1, "largest_thickness_coupling_k2_percent": 0.1, "largest_shear_thickness_coupling_k2_percent": 0.0, "largest_clamped_film_e31f_C_per_m2": 0.02, "largest_harvesting_figure_GPa": 0.01, "e_C_per_m2": {"e15": 0.0, "e31": -0.05, "e33": -0.05}, "d_pC_per_N": {"d15": 0.1, "d31": -0.3, "d33": -0.8}, "elastic_constants_GPa": {"C11": 75.1, "C12": 32.2, "C13": 28.4, "C33": 51.4, "C44": 11.2, "C66": 17.4}}, "ground_state": {"method": "r²SCAN", "program": "dft", "energy_above_hull_meV_per_atom": 0, "magnetic_order": "none"}, "notes_on_the_results": {"notes": ["The longitudinal e is largest in size along c, at −0.05 C/m². Of that, +0.01 comes from the electrons with the atoms held, and −0.06 from the atoms' shifts, to which the vibration at 246 cm⁻¹ (89% O, by kinetic energy) gives −0.12.", "A plate's most nearly longitudinal thickness vibration has a coupling k² of up to 0.1%, with the plate's normal along c. Along it, the static permittivity with the cell held is 5.1, and the stiffness against stretching is 51 GPa. A shear thickness vibration's k² is under 0.1% in any cut.", "In a film that its substrate holds in the plane, the transverse coefficient e₃₁,f, which is the charge on its faces for a stretch in the plane, is up to 0.02 C/m² in size, with the film's normal along c. The harvesting figure e₃₁,f²/ε is under 0.1 GPa.", "In size, the largest longitudinal d is 0.8 pC/N, along c. The largest voltage coefficient g of a plate with electrodes on its faces, which is d over the free crystal's permittivity, both along its normal, is 17.1 mV m/N, along c. The largest shear coefficient of any cut is 0.4 pC/N in size, with the field along any direction 33° from c, and the shear in a plane that contains the field. The hydrostatic coefficient, which is the polarisation that an equal pressure on all sides gives, is 1.3 pC/N in size. For a field along the polar axis, in whichever sense gives the larger result, the least of the three principal strain coefficients is 0.3 pC/N. That is no further from zero than its error of 0.8 pC/N, so its sign isn't settled.", "No total e here reaches 0.1 C/m², and two programs' values can differ by 0.02 C/m², so e and the figures that follow from it are rough."]}, "run_times": {"this_property": ["r²SCAN DFPT Γ-point phonons, permittivity and Born charges with their ground state (62 atoms, 25 k-points, further k-points of its own for the field's response): 3.0 min on 16 vCPUs (Intel Xeon).", "r²SCAN single point with Berry-phase polarisation, 5 runs (62 atoms, 4×4×4 k-mesh): 27 to 47 s each on 16 vCPUs (Intel Xeon), summing to 3.1 min.", "Together these used 98 vCPU-minutes."]}}